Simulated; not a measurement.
{"formula": "AcOBr", "space_group": "P4/nmm", "property": "relaxed structure and formation energy", "method": {"name": "r²SCAN", "program": "dft", "known_error": "On oxides and halides in our tests, it missed measured formation enthalpies by 0.07 eV per atom and volumes by 1% on average."}, "notes": ["A learned potential took the relaxation's first steps, and DFT finished it. No distortion of lower symmetry was looked for, except any that an order of spins or orbitals brings, so the crystal may be unstable against one.", "The values with spin–orbit coupling rest on a further run, with no atom moved. All the others leave it out.", "The hull is built from a list of measured and predicted phases of these elements, in the same method. Most of those were relaxed by a learned potential and then loosely by DFT, which in a few left the potential's cell as it was.", "The formation energy is relative to fcc Ac, O₂ molecules and solid Br₂.", "Our list of phases has no other structure of this formula, so none was compared.", "Actinium has no stable isotope, so this crystal is radioactive.", "The gap in r²SCAN is typically 20 to 30% too narrow, by our tests.", "With spin–orbit coupling a gap in r²SCAN is usually too narrow, so it needn't be nearer the real one than the gap without."], "structure": {"origin_choice": 2, "cell": {"a": 4.307, "c": 7.602}, "sites": [["Ac", "2c", 0.25, 0.25, 0.1642], ["O", "2a", 0.75, 0.25, 0], ["Br", "2c", 0.25, 0.25, 0.6363]], "relaxed_in": "r²SCAN", "before_relaxation": {"source": "a measured one from the Crystallography Open Database", "space_group": "P4/nmm", "origin_choice": 2, "cell": {"a": 4.28, "c": 7.41}, "sites": [["Ac", "2c", 0.25, 0.25, 0.16], ["O", "2a", 0.75, 0.25, 0], ["Br", "2c", 0.25, 0.25, 0.64]]}}, "values": {"formation_energy_eV_per_atom": -3.309, "energy_above_hull_meV_per_atom": 0, "cohesive_energy_eV_per_atom": 5.87, "band_gap_eV": 4.73, "gap_is_direct": true, "least_direct_gap_eV": 4.73, "density_g_per_cm3": 7.61, "volume_Å3_per_atom": 23.5, "magnetic_order": "none", "formation_energy_with_spin_orbit_eV_per_atom": -3.302, "band_gap_with_spin_orbit_eV": 4.56, "least_direct_gap_with_spin_orbit_eV": 4.56, "dimensions_of_bonding": 3, "is_polar": false, "nearest_neighbours_Å": {"Ac–O": 2.49, "Ac–Br": 3.4}, "neighbours": {"Ac": "4 O at 2.49 Å and 5 Br (4 at 3.40 and 1 at 3.59 Å) [1 more Br at 4.01 Å]", "O": "4 Ac at 2.49 Å", "Br": "5 Ac (4 at 3.40 and 1 at 3.59 Å)"}, "shortest_distances_of_other_pairs_Å": {"Ac–Ac": 3.94}, "lowest_mixture_of_other_formulas": [{"formula": "Ac3O4Br", "space_group": "Cmcm", "share_of_atoms": 0.667, "formation_energy_eV_per_atom": -3.479, "structure_is_by_analogy": true}, {"formula": "AcBr3", "space_group": "P6_3/m", "share_of_atoms": 0.333, "formation_energy_eV_per_atom": -2.4, "structure_is_from": "the Materials Project"}], "energy_above_that_mixture_meV_per_atom": -189}, "measured": ["Measured at an unlisted temperature: a = 4.280 Å and c = 7.410 Å (Zachariasen, Acta Crystallographica, 1949; COD 2310012). The relaxed volume is 3.9% larger. In the measured cell, the relaxed fractional coordinates put every atom within 0.04 Å of its measured place.", "Measured: density 7.9 g/cm³ (tetragonal, 298 K).", "Measured: volume 22.62 Å³/atom (diffraction)."], "notes_on_the_results": {"notes": ["Through its 4 O and 5 Br, Ac shares faces with 4 Ac, edges with 8 Ac, and corners with 4 Ac.", "The relaxed crystal is itself among the listed phases, one from the Materials Project, and the Materials Project or the COD lists a sample in its space group.", "No moments survive from a start with parallel spins.", "The band gap is direct, at Γ."]}, "run_times": {"relaxation_and_ground_state": ["r²SCAN single point, 3 runs (6 atoms): from 3 s (75 k-points) to 11 s (64 k-points, spin-polarised) on 4 vCPUs (AMD EPYC), summing to 22 s.", "r²SCAN relaxation (6 atoms, 64 k-points, 7 steps): 23 s on 4 vCPUs (AMD EPYC).", "r²SCAN single point with band energies, 2 runs (6 atoms, 64 k-points): 4 s (bands at 3 k-points) and 10 s (bands at 63 k-points) on 4 vCPUs (AMD EPYC).", "r²SCAN+SOC single point with band energies (6 atoms, 75 k-points, bands at 11 k-points): 23 s on 4 vCPUs (AMD EPYC).", "r²SCAN+SOC single point with band energies (6 atoms, 75 k-points, with a search for the band edges over many further k-points): 25 s on 16 vCPUs (AMD EPYC).", "Together these used 12 vCPU-minutes."]}}